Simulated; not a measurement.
{"formula": "Sr2ZnBiSb", "space_group": "Cmc2_1", "property": "refractive index and optical absorption", "method": {"name": "r²SCAN with spin–orbit coupling, by independent particles, with the shift that would give HSE06's gap without the coupling, and without excitons, local fields or phonons", "program": "dft", "known_error": "In our tests it missed 15 measured gaps of compounds of Tl, Pb or Bi by 0.4 eV on average, mostly too low, and eight refractive indices were 4% too high."}, "notes": ["Each transition is smeared by 0.1 eV, which limits how well an onset is placed.", "The remaining notes are on the crystal's structure and ground state.", "The ground state's two gaps alone don't show whether spin–orbit coupling has inverted the bands.", "Without spin–orbit coupling, the gap in r²SCAN+rVV10 of a compound of Pb, Bi or Po can be far wider than the real one, as it is in PbTe and Bi₂Te₃.", "With spin–orbit coupling a gap in r²SCAN+rVV10 is usually too narrow, unless the bands are inverted, so it needn't be nearer the real one than the gap without."], "caution": "Some of these results are doubtful; see the notes after them.", "values": {"refractive_index_at_long_wavelengths": 3.48, "electronic_permittivity": 12.1, "refractive_index_at_589_nm": 4.23, "refractive_index_at_589_nm_by_polarisation": {"along a": 4.08, "along b": 4.19, "along c": 4.42}, "birefringence_at_long_wavelengths": 0.056, "birefringence_at_589_nm": 0.34, "abbe_number": null, "onset_of_direct_absorption_at_1_per_μm_eV": 0.65, "onset_above_band_gap_eV": 0.16, "onset_of_direct_absorption_at_10_per_μm_eV": 1.8, "direct_absorption_at_589_nm_per_μm": 19, "efficiency_of_an_ideal_solar_cell_0.5_μm_thick_by_direct_absorption_percent": 13.1}, "structure": {"cell": {"a": 4.679, "b": 17.46, "c": 7.987}, "sites": [["Sr", "4a", 0, 0.0253, 0], ["Sr", "4a", 0, 0.2111, 0.3285], ["Zn", "4a", 0, 0.4117, 0.1529], ["Bi", "4a", 0, 0.4302, 0.7851], ["Sb", "4a", 0, 0.1632, 0.7295]], "relaxed_in": "r²SCAN+rVV10", "starting_structure": "a calculated one from the Open Quantum Materials Database"}, "ground_state": {"method": "r²SCAN+rVV10", "program": "dft", "energy_above_hull_meV_per_atom": 24, "magnetic_order": "none"}, "notes_on_the_results": {"notes": ["Every transition is moved up by 0.20 eV, which without the coupling would make the least direct gap 0.80 eV, as in HSE06. The coupling narrows r²SCAN's least direct gap by 0.27 eV, to 0.33 eV, which the shift makes 0.53 eV. It narrows r²SCAN's band gap by 0.31 eV, and the same change turns the 0.80 eV in HSE06 into 0.49 eV.", "The polarisations' onsets lie close together: their spread, from where one reaches 1 per μm to where all do, is 0.04 eV.", "Up to 8 eV, the mean ε₂, smoothed by 0.1 eV, has a peak of 16 at 3.1 eV.", "Light of 589 nm lies above the direct gap, so the index there is the real part of a complex one, which we haven't tested and which can change fast with the wavelength. The mean index rises by 0.0739 from 656 to 486 nm, for an Abbe number of 43.7, which doesn't count, since the crystal absorbs at or near those wavelengths.", "Sunlight (AM1.5G) offers 66.8 mA/cm² above the band gap of 0.49 eV, of which a film 500 nm thick on a mirror, with no reflection at its front, absorbs 61.2. With only the radiative loss of a perfect absorber with that gap, a film's efficiency would be 13.1%.", "Without the coupling, by the same functional and shift, absorption would reach 1 per μm at 0.98 eV, which is 0.18 eV above its band gap of 0.80 eV; the spread between polarisations would be 0.23 eV; at 589 nm the absorption would be 13 per μm and the index 4.17; a film's efficiency would be 23.4%.", "The coupling could be strong enough here to have inverted the bands, which this crystal's symmetry wouldn't show. If it has, this isn't an ordinary insulator's spectrum."]}, "run_times": {"this_property": ["r²SCAN single point, 2 runs (10 atoms): 13 s (36 k-points) and 24 s (144 k-points) on 4 vCPUs (AMD EPYC).", "r²SCAN single point with band energies (10 atoms, 80 k-points, bands at 102 k-points): 23 s on 16 vCPUs (AMD EPYC).", "r²SCAN single point with band energies (10 atoms, 80 k-points, bands at 17 k-points): 26 s on 4 vCPUs (AMD EPYC).", "HSE06 single point with band energies (10 atoms, 48 k-points, bands at 3 k-points): 43 s on 16 vCPUs (AMD EPYC).", "r²SCAN+SOC single point with band energies (10 atoms, 48 k-points, with a search for the band edges over many further k-points): 31 s on 16 vCPUs (AMD EPYC).", "r²SCAN+SOC ground state and band symmetries (10 atoms, 144 k-points): 2.8 min on 16 vCPUs (Intel Xeon).", "r²SCAN+SOC single point with independent-particle optics (10 atoms, 80 k-points, 2,160-point k-mesh for the optics, 154 empty bands): 39 min on 32 vCPUs (AMD EPYC).", "r²SCAN single point with independent-particle optics (10 atoms, 80 k-points, 2,160-point k-mesh for the optics, 77 empty bands): 6.4 min on 16 vCPUs (AMD EPYC).", "r²SCAN single point with independent-particle optics (10 atoms, 144 k-points, 77 empty bands, k·p interpolation between the k-points): 18 min on 4 vCPUs (AMD EPYC).", "Together these used 25 vCPU-hours."]}}